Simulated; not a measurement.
{"formula": "BaCu3InS4", "space_group": "Ama2", "property": "point defect", "of": {"defect": "S vacancy", "site": ["S", "4b", 0.25, 0.4056, 0.7296]}, "method": {"name": "DD-RSH-CAM supercell at one k-point, with the atoms held where r²SCAN left them after a search in PBEsol, and corrected for its size", "program": "VASP 6.6.1, with our DFT code for the band gap and the permittivities, and pydefect 0.10.1 for the correction", "known_error": "Seven anion vacancies' levels were 0.2 eV from measured ones on average."}, "notes": ["Each charge's spin was chosen at a k-point that splits degenerate levels, and in PBEsol unless another came close there, so a higher one may be the true one.", "The remaining notes are on the crystal's structure and ground state.", "r²SCAN puts Cu's and Ag's filled d levels too high, so such a compound's gap is typically 0.6 to 1.1 eV too narrow, and can close."], "caution": "Some of these results are doubtful; see the notes after them.", "structure": {"cell": {"a": 10.557, "b": 10.763, "c": 6.684}, "sites": [["Ba", "4a", 0, 0, 0], ["Cu", "4b", 0.25, 0.1126, 0.2976], ["Cu", "8c", 0.1234, 0.2136, 0.5879], ["In", "4b", 0.25, 0.3653, 0.0888], ["S", "4b", 0.25, 0.0754, 0.7508], ["S", "4b", 0.25, 0.4056, 0.7296], ["S", "8c", 0.0738, 0.248, 0.2547]], "relaxed_in": "r²SCAN", "starting_structure": "a calculated one from the Open Quantum Materials Database"}, "values": {"host_band_gap_eV": 2.6, "stable_charges": [2, 0], "further_charges_may_be_stable": true, "transition_levels": [{"charges": "+2/0", "above_valence_band_eV": 0.37, "below_conduction_band_eV": 2.23}]}, "ground_state": {"method": "r²SCAN", "program": "our DFT code", "energy_above_hull_meV_per_atom": 12, "magnetic_order": "none"}, "notes_on_the_results": {"notes": ["Charges from +2 to 0 were calculated, in a supercell of 54 atoms whose images lie 10.6 Å apart. There, at one mean-value k-point, away from Γ, VASP relaxed eight defect structures with PBEsol, and then, with r²SCAN, the best at each charge that the defect held. A relaxation stops, often at its first step in the second functional, once it is predicted to gain under 4 meV more in the first or 8 meV in the second, and that gain is counted. One that runs out of steps may have up to 50 meV left. The size correction (after Kumagai and Oba) uses a static permittivity taken as 12.3 to 13.5 by axis. In our DFT code's perturbation theory with r²SCAN a polar vibration is too near zero in frequency to fix the permittivity, and that vibration is taken as real and very soft. Of three sites it is on the one that is lowest at a charge of +2, by 0.05 and 0.08 eV in PBEsol. Its other charges were started only there, and on another site its levels may differ.", "VASP then ran DD-RSH-CAM on three of the defect's structures and on the perfect cell, with the atoms held. Those are the states that were stable in r²SCAN or might become so, and the hybrid hasn't tested any other charge. The valence-band top is the perfect cell's highest level, moved by r²SCAN's step from its k-point to the true top, and the gap of 2.6 eV is DD-RSH-CAM's by our DFT code. DD-RSH-CAM's share of exact exchange falls from 100% at short range to 14% at long range, which is the inverse of the crystal's electronic permittivity, and is half way between at 0.4 Å. In our tests DD-RSH-CAM gives Cu₂O its measured gap, but makes those of CuCl, CuBr and CuI 0.5 to 0.8 eV too wide.", "As the Fermi level rises through the gap, the defect's charge goes from +2 to 0. (+2/0) lies 0.37 eV above the valence-band top and 2.23 eV below the conduction-band bottom. It takes more than one electron at once, but there the charge +1 lies 0.03 eV higher, so near that a negative U isn't shown. No negative state was found to be stable in the gap.", "Counting from the valence-band top, the study from r²SCAN's energies, in HSE06's gap of 2.0 eV, has no level in the gap.", "At a charge of +2, with two unpaired electrons and 47% of the atoms' spin on one Cu, its 3 nearest Cu (at first 2.27 to 2.64 Å away) move about 0.25 Å outwards, and its nearest In (at first 2.44 Å away) moves about 0.5 Å inwards. At a charge of 0, its 3 nearest Cu (at first 2.27 to 2.64 Å away) move about 0.2 Å outwards, and its nearest In (at first 2.44 Å away) moves about 0.6 Å inwards.", "At a charge of +1, DD-RSH-CAM leaves a force of 1.3 eV/Å, net of any in the perfect cell, on an atom of a localised state that misses being stable by 0.03 eV, so that state might gain up to some tenths of an eV by relaxing.", "No run was made at a negative charge, since the search stops where PBEsol shows no level of the defect's own for more electrons, so such a state isn't ruled out."]}, "run_times": {"this_property": ["Our DFT code, r²SCAN DFPT permittivity and Born charges with their ground state (18 atoms, 75 k-points, further k-points of its own for the field's response): 2.3 min on 16 vCPUs (AMD EPYC).", "Our DFT code, RPA@r²SCAN dielectric matrix at one q-point with its ground state (18 atoms, 3 k-points, 1,584 empty bands, 150 eV screening cutoff): 90 s on 16 vCPUs (AMD EPYC).", "Our DFT code, DD-RSH-CAM single point (18 atoms, 63 k-points): 5.3 min on 16 vCPUs (AMD EPYC).", "Our DFT code, DD-RSH-CAM's screened stand-in single point with band energies (18 atoms, 63 k-points, bands at 1 k-point): 6.6 min on 16 vCPUs (AMD EPYC).", "Our DFT code, r²SCAN single point (18 atoms, 32 k-points): 18 s on 4 vCPUs (AMD EPYC).", "Our DFT code, HSE06 single point with band energies (18 atoms, 63 k-points, bands at 1 k-point): 4.7 min on 16 vCPUs (AMD EPYC).", "Our DFT code, r²SCAN single point with band energies (18 atoms, 63 k-points, bands at 4 k-points): 22 s on 4 vCPUs (AMD EPYC).", "Our DFT code, r²SCAN DFPT Γ-point phonons, permittivity and Born charges with their ground state (18 atoms, 75 k-points, further k-points of its own for the field's response): 4.4 min on 16 vCPUs (AMD EPYC).", "Our DFT code, r²SCAN DFPT Γ-point phonons with their ground state (18 atoms, 256 k-points): 5.2 min on 16 vCPUs (AMD EPYC).", "pydefect, finite-size charge corrections, 11 runs: 1 to 3 s each on 4 vCPUs, summing to 22 s.", "Its runs, timed or not, include those on the perfect crystal, and the semilocal search for the defect's structures."]}}